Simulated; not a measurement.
{"formula": "GeTeBr", "space_group": "C2/m", "property": "relaxed structure and formation energy", "method": {"name": "r²SCAN+rVV10", "program": "dft", "known_error": "On crystals of molecules or chains in our tests, it missed measured formation enthalpies by 0.07 eV per atom and volumes by 3% on average. Its competing phases and elements may have used any of our builds. Put on one zero, their energies agreed within 0.13 meV per atom in nine of ten, but about one magnetic run in fifty ended in another state."}, "notes": ["The values with spin–orbit coupling rest on a further run, with no atom moved. All the others leave it out.", "The hull is built from a list of measured and predicted phases of these elements, in the same method. Most of those were relaxed by a learned potential and then loosely by DFT, which in a few left the potential's cell as it was.", "Our list of phases has no other structure of this formula, so none was compared."], "caution": "Some of these results are doubtful; see the notes after them.", "structure": {"cell": {"a": 13.073, "b": 4.028, "c": 7.874, "beta": 114.5}, "sites": [["Ge", "4i", 0.1628, 0, 0.4221], ["Te", "4i", 0.4995, 0, 0.324], ["Br", "4i", 0.1691, 0, 0.1221]], "relaxed_in": "r²SCAN+rVV10", "before_relaxation": {"source": "a calculated one from the Alexandria database", "space_group": "P-1", "cell": {"a": 4.123, "b": 7.106, "c": 8.314, "alpha": 68.29, "beta": 89.19, "gamma": 73.19}, "sites": [["Ge", "2i", 0.1676, 0.1698, 0.4264], ["Te", "2i", 0.4854, 0.5186, 0.6612], ["Br", "2i", 0.1812, 0.1588, 0.1392]]}}, "values": {"formation_energy_eV_per_atom": -0.277, "energy_above_hull_meV_per_atom": 37, "cohesive_energy_eV_per_atom": 2.96, "band_gap_eV": 0.92, "gap_is_direct": false, "least_direct_gap_eV": 1.28, "density_g_per_cm3": 4.93, "volume_Å3_per_atom": 31.44, "magnetic_order": "none", "formation_energy_with_spin_orbit_eV_per_atom": -0.273, "band_gap_with_spin_orbit_eV": 0.89, "least_direct_gap_with_spin_orbit_eV": 1.18, "dimensions_of_bonding": 1, "is_polar": false, "nearest_neighbours_Å": {"Ge–Br": 2.4, "Te–Te": 2.77}, "neighbours": {"Ge": "1 Br at 2.40 Å and 2 Te at 2.80 Å [GeBrTe₂ trigonal pyramid]", "Te": "1 Te at 2.77 Å and 2 Ge at 2.80 Å", "Br": "1 Ge at 2.40 Å"}, "shortest_distances_of_other_pairs_Å": {"Ge–Ge": 2.9}, "lowest_mixture_of_other_formulas": [{"formula": "GeTe", "space_group": "R-3m", "share_of_atoms": 0.5, "formation_energy_eV_per_atom": -0.069, "structure_is_from": "Alexandria"}, {"formula": "GeBr4", "space_group": "Pa-3", "share_of_atoms": 0.417, "formation_energy_eV_per_atom": -0.67, "structure_is_from": "the Materials Project"}, {"formula": "Te", "share_of_atoms": 0.083}], "energy_above_that_mixture_meV_per_atom": 37}, "notes_on_the_results": {"notes": ["DFT reaches this structure both by itself and after a learned potential has taken the relaxation's first steps. No distortion of lower symmetry was looked for, except any that an order of spins or orbitals brings, so the crystal may be unstable against one.", "The crystal's relaxation began in space group P-1 with 6 atoms in the primitive cell, and ended within 0.03 Å of the higher symmetry of space group C2/m.", "Through its 2 Te and 1 Br, Ge shares corners with 2 Ge (Ge–Te–Ge 92°).", "The strongest bonds, judged by their lengths, form chains, and the shortest contact between those is Ge–Ge at 2.90 Å.", "The formation energy is relative to diamond Ge, trigonal Te and solid Br₂.", "No moments survive from a start with parallel spins.", "The band gap is indirect, from a point near k = (0.12, 0.11, −0.33) to the zone-boundary point k = (1, 0, −0.5). The least direct gap lies at a point near k = (0.2, 0.12, −0.46). Here k is in the reciprocal axes of the conventional cell.", "At its size, the gap in r²SCAN+rVV10 is typically 20 to 40% too narrow, by our tests, and can be under half the real one."]}, "run_times": {"relaxation_and_ground_state": ["The learned potential PET-MAD, first guess at the structure, which DFT may not use (6 atoms): 11 s on 4 vCPUs (AMD EPYC).", "r²SCAN+rVV10 single point, 3 runs (6 atoms): from 13 s (72 k-points) to 31 s (60 k-points, spin-polarised) on 4 vCPUs (Intel Xeon), summing to 66 s.", "r²SCAN+rVV10 relaxation, 2 runs (6 atoms): 10 s (60 k-points, 11 steps) and 38 s (240 k-points, 7 steps) on 16 vCPUs.", "r²SCAN+rVV10 relaxation, 2 runs (6 atoms, 36 k-points): 15 s (7 steps) and 18 s (6 steps) on 4 vCPUs (Intel Xeon).", "r²SCAN+rVV10 single point with band energies, 2 runs (6 atoms, 140 k-points): 5 s (bands at 66 k-points) and 18 s (bands at 347 k-points) on 16 vCPUs.", "r²SCAN+rVV10 single point with band energies, 2 runs (6 atoms, 140 k-points): 14 s (bands at 15 k-points) and 16 s (bands at 30 k-points) on 4 vCPUs (Intel Xeon).", "r²SCAN+rVV10+SOC single point with band energies (6 atoms, 72 k-points, bands at 15 k-points): 17 s on 16 vCPUs (Intel Xeon).", "Together these used 33 vCPU-minutes."]}}